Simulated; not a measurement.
{"formula": "Sc3O3(PO4)", "space_group": "R3m", "property": "spin–orbit splittings at the band edges", "method": {"name": "r²SCAN with spin–orbit coupling", "program": "dft", "known_error": "In our tests on 11 semiconductors with no atom heavier than tellurium, r²SCAN's split-off energies were typically 5% under the measured ones (in Carrier and Wei, arXiv:cond-mat/0403409), while its gaps are usually too narrow, and its spin splittings have had only one test against measurement (Sakano et al., arXiv:1205.3005)."}, "notes": ["The bands, and so the gap, were made self-consistent with spin–orbit coupling, with no atom moved.", "Coordinates of k are in the reciprocal axes of the conventional cell.", "The remaining notes are on the crystal's structure and ground state.", "The gap in r²SCAN is typically 20 to 30% too narrow, by our tests."], "structure": {"cell": {"a": 8.317, "c": 7.214}, "sites": [["Sc", "9b", 0.1317, 0.8683, 0], ["P", "3a", 0, 0, 0.5974], ["O", "3a", 0, 0, 0.8158], ["O", "9b", 0.2079, 0.7921, 0.7694], ["O", "9b", 0.2321, 0.7679, 0.1987]], "relaxed_in": "r²SCAN", "starting_structure": "a calculated one from the Open Quantum Materials Database"}, "values": {"r²SCAN_gap_without_the_coupling_eV": 5.29, "r²SCAN_gap_with_the_coupling_eV": 5.29, "valence_top_at": "near k = (0.37, 0, 0.53)", "conduction_bottom_at": "near k = (0.02, 0.98, 0.31)", "valence_spin_splitting_meV": 3, "valence_spin_splitting_coefficient_α_eV_Å": "under 0.05", "conduction_spin_splitting_meV": 0, "conduction_spin_splitting_coefficient_α_eV_Å": "under 0.05"}, "ground_state": {"method": "r²SCAN", "program": "dft", "energy_above_hull_meV_per_atom": 79, "magnetic_order": "none"}, "notes_on_the_results": {"notes": ["Without the coupling, neither edge is a threefold level that lies clear of the other bands, so no split-off energy is given.", "Spins at the valence edge: the band's two branches lie 3.2 meV apart. The edge lies 0.119 Å⁻¹ from the zone-boundary point k = (0.5, 0, 0.5), where time reversal makes them meet, and 1.5 meV higher than the band there. Near that point they have no splitting that is linear in k, or one with a coefficient under 0.05 eV Å. The fit gives about 0.015, which is too small to be resolved here.", "Spins at the conduction edge: the band's two branches lie within 1 meV of each other. Near the zone-boundary point k = (0, 1, 0.5) they have no splitting that is linear in k, or one with a coefficient under 0.05 eV Å. The fit gives about 0.017, which is too small to be resolved here."]}, "run_times": {"this_property": ["r²SCAN+SOC single point with band energies (11 atoms, 80 k-points, with a search for the band edges over many further k-points): 21 s on 16 vCPUs (AMD EPYC)."]}}